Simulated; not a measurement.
{"title": "CCl₄ breaking its C–Cl bond, on bare GaN(10-10)", "sort": "an etchant's dissociation", "process": "chemical etching, by neutral molecules or atoms in a vacuum, with no ions, light or solvent", "equation": "the surface + CCl₄(g) → CCl₃ (on 2 Ga) + Cl (on 1 Ga), where the CCl₃ is held only through its Cl, with no bond from its C to the surface", "notation": "A star marks an atom that is bound to the rest of the solid, a dot a dangling bond, and (g) one molecule or atom in the gas.", "surface": "bare GaN(10-10).", "molecules": ["CCl₄, carbon tetrachloride"], "series": [{"series": "A molecule breaks one of its bonds on a bare surface (the surface: bare GaN(10-10))", "what_changes": "the etchant", "here": "CCl₄"}, {"series": "A molecule breaks one of its bonds on a bare surface (the etchant: CCl₄)", "what_changes": "the surface and its site", "here": "bare GaN(10-10)"}], "method": {"slab": "The slab was cut from the bulk crystal, with 4 bilayers and a bare, relaxed back. The lowest 2 are held. For this record DFT relaxed all but the 48 held atoms of the slab's 96 (Ga₄₈N₄₈), in a periodic cell of 10.85 by 10.35 Å at 118° (0.99 nm²) that is 27.5 Å high. The cell's sides and the held atoms' places were set beforehand, with our DFT code, another plane-wave PAW code.", "dft": "Plane-wave PAW DFT in VASP 6.6.1, with a cutoff of 500 eV, the Γ point alone, Gaussian smearing of 0.01 eV and a dipole correction. Each gas is one molecule in a box, at the same cutoff. The PAW datasets are VASP's C_GW_new, Cl_h, Ga_d and N_GW_new, whose projectors are applied in real space on slabs. Structures were converged on r²SCAN+rVV10's own forces, to 0.03 eV/Å unless a doubt says otherwise, by our optimiser, in which a learned potential only chooses the next point. Each energy is then a single point from a fresh start, with its total moment held at a whole number. Where a closed shell on a slab had orbitals that polarise easily, or a narrow gap, a start with opposed moments was tried too, and a triplet if that won, if the gap was narrow or, in r²SCAN+rVV10, if one atom had filled and empty levels close together. A molecule with a small gap was tried at other total moments. Other methods began from r²SCAN+rVV10's moments, and on a slab kept an open shell's total. The lowest state is given, and that search can miss a lower one. The values in HSE06-D3(BJ), rev-vdW-DF2 and RPBE are such single points on r²SCAN+rVV10's structures, and not those methods' own minima or saddles. RPBE has no dispersion term, so can put a state that dispersion binds, as it does a large adsorbed molecule, far too high. Short launches in RPBE start each run, seed its spins, and print the charges of r²SCAN+rVV10's orbitals, which they then hold still. Their energies and forces, of which VASP can warn, aren't used. HSE06's exact exchange is on VASP's coarser grid (PRECFOCK = Fast), which by an estimate puts about 1% of such cases off by 0.02 to 0.05 eV, or over 10% of a small value.", "search": "Paths were searched with the potential PET-MAD (PET-MAD-S 1.6, learned from r²SCAN without spin), with D3(BJ) added. From 3 choices of reacting atoms it relaxed 94 poses with the bonds half made, tried to climb from 0 of them to saddles, and drove the bonds from 10 other starts, and found 10 paths, repeats included. One of the lowest paths was then tried in DFT. Each saddle has a negative curvature in DFT, and was followed down on both sides. A lower path, or another reaction altogether, may exist. Any barrier between the gas and the path's start wasn't searched for in DFT. Beside those counts, a second search from 20 new starts, with another learned potential, offered DFT two further paths. The path that is given came from it. The lowest product was sought from poses of the whole gas, and then by 206 relaxations in another learned potential, with the fragments set down at random sites or as in like cases' products. DFT relaxed 1 of the forms that those searches gave. The times that are listed leave out those searches' runs on the potentials.", "zero_point_terms": "They are harmonic, from the vibrations of 11 atoms at and around the reacting bonds, with all the others held. DFT's are from central differences of 0.03 Å, which soften the turning of an X–H, so that a free H₂'s or HF's reads up to about 200i cm⁻¹. "}, "known_errors": ["This sort of step hasn't been checked against measurements. Where 17 saddles from the same search were set against experiments, mostly for small molecules on silicon and metals, r²SCAN+rVV10's energy from the gas was off by 0.38 eV on average (70% of their mean size), and too low in 16. These checks, and any counts of repeated searches, are from calculations in our DFT code, another code. The quickest 26 of 28 steps that were searched afresh in both codes had the same sort of outcome, though in one a search found only a part of the path. Their r²SCAN+rVV10 barriers and other energies differed by a mean 0.018 eV (under 2%), and by at most 0.05 eV but for two reaction energies (0.13 and 0.28 eV), whose searches probably found different products. The other 2 weren't compared.", "In a random 44 steps with a whole barrier, a harder search from another seed moved that by a mean 0.04 eV (3%), and lowered no highest saddle by over 0.05 eV, but in two it found only a barrier 0.3 or 0.5 eV (5 or 48%) higher. Of eight with a partial or stray path, it lowered one by 1.05 eV (75% of those barriers' mean). Of 11 with no barrier, it gave a saddle in one. ", "Energies are electronic ones, extrapolated to no smearing, with no zero-point, thermal or entropy terms and no spin–orbit coupling. They hold for this slab and coverage, and the slab's size wasn't varied for this case.", "The usual search tries only some starts, at nearby pairs of sites, so for a dissociation it can miss a much easier route, such as an attack from another side or by a farther atom."], "doubts": ["Some of these results are doubtful; see the notes after them."], "reacting_bonds": {"mechanism_searched": "One C–Cl bond parts. The halves were drawn towards open atoms of the surface, but are free to end anywhere, or to part further.", "site_and_mechanism": "with Cl drawn to Ga and C to N", "bonds_to_break": ["Cl98–C97"], "pairs_that_the_search_drew_together": ["Ga85–Cl98", "N91–C97"]}, "outcome": "One saddle was found on the path. The lowest product found in which two of the gas's bonds have parted is CCl₂ (on 1 Ga and 1 N) + 2 Cl (each on 1 Ga). The lowest product found with just one bond parted has a fragment upside down or unbound. Bound through its central atom, that fragment parted further as DFT relaxed it. ", "values": [{"quantity": "barrier", "definition": "The energy of the saddle less that of the path's start.", "eV": {"r²SCAN+rVV10": 0.39, "HSE06-D3(BJ)": 0.69, "rev-vdW-DF2": 0.39, "RPBE": 0.44}, "agreement": "The slab's 3 methods with dispersion span 0.30 eV, or 77% of r²SCAN+rVV10's value.", "zero_point_term_to_add_eV": {"r²SCAN+rVV10": -0.01}}, {"quantity": "saddle's energy from the gas", "definition": "The energy of the saddle less that of the reactants apart. It's negative where the saddle lies below the gas's level.", "eV": {"r²SCAN+rVV10": -0.45, "HSE06-D3(BJ)": -0.17, "rev-vdW-DF2": -0.33, "RPBE": 0.57}, "agreement": "The slab's 3 methods with dispersion agree on the sign, and span 0.28 eV, or 62% of r²SCAN+rVV10's value. RPBE, without dispersion, has the opposite sign to r²SCAN+rVV10.", "zero_point_term_to_add_eV": {"r²SCAN+rVV10": 0.01}}, {"quantity": "reverse barrier", "definition": "The energy of the saddle less that of the path's end.", "eV": {"r²SCAN+rVV10": 0.49, "HSE06-D3(BJ)": 0.71, "rev-vdW-DF2": -0.01, "RPBE": 0.07}, "agreement": "The slab's 3 methods with dispersion lie on both sides of zero, and span 0.72 eV, or 147% of r²SCAN+rVV10's value.", "zero_point_term_to_add_eV": {"r²SCAN+rVV10": 0.02}}, {"quantity": "largest rise", "definition": "Each method's own largest rise from one state to a later one, between the reactants and the products, among the states that it calculated. In r²SCAN+rVV10 it's from the path's start to the saddle.", "eV": {"r²SCAN+rVV10": 0.39, "HSE06-D3(BJ)": 0.69, "rev-vdW-DF2": 0.39, "RPBE": 0.57}, "agreement": "The slab's 3 methods with dispersion span 0.30 eV, or 77% of r²SCAN+rVV10's value.", "zero_point_term_to_add_eV": {"r²SCAN+rVV10": -0.01}}, {"quantity": "adsorption energy", "definition": "The energy of the path's start less that of the reactants apart. It's negative where the gas binds, before it reacts. Only places near the reacting sites were searched.", "eV": {"r²SCAN+rVV10": -0.84, "HSE06-D3(BJ)": -0.86, "rev-vdW-DF2": -0.72, "RPBE": 0.12}, "agreement": "The slab's 3 methods with dispersion agree on the sign, and span 0.14 eV, or 17% of r²SCAN+rVV10's value. RPBE, without dispersion, has the opposite sign to r²SCAN+rVV10.", "zero_point_term_to_add_eV": {"r²SCAN+rVV10": 0.02}}, {"quantity": "reaction energy", "definition": "The energy of the path's end less that of the reactants apart. It's negative where the step releases energy. The product is the minimum in which this path ends, and may not be the lowest.", "eV": {"r²SCAN+rVV10": -0.94, "HSE06-D3(BJ)": -0.89, "rev-vdW-DF2": -0.33, "RPBE": 0.5}, "agreement": "The slab's 3 methods with dispersion agree on the sign, and span 0.61 eV, or 65% of r²SCAN+rVV10's value. RPBE, without dispersion, has the opposite sign to r²SCAN+rVV10.", "zero_point_term_to_add_eV": {"r²SCAN+rVV10": -0.02}}, {"quantity": "reaction energy to the lowest product found", "definition": "The energy of a further splitting, to the lowest product of a separate search over sites and conformers, which a learned potential proposed and DFT relaxed. No path to that product was calculated. This case's series take this value. In it C97 is bonded to N93, Cl101 and Cl100; Cl98 is bonded to Ga89; Cl99 is bonded to Ga87.", "eV": {"r²SCAN+rVV10": -4.36, "HSE06-D3(BJ)": -4.33, "rev-vdW-DF2": -3.87, "RPBE": -2.7}, "agreement": "The slab's 3 methods with dispersion agree on the sign, and span 0.49 eV, or 11% of r²SCAN+rVV10's value. RPBE, without dispersion, has the same sign as r²SCAN+rVV10."}], "rate_constants": {"about": "log₁₀ of rates in s⁻¹ over one saddle at one site, by harmonic transition-state theory. Each takes its method's energies, and r²SCAN+rVV10's quantum vibrations of the atoms that the zero-point terms cover, with those under 50 cm⁻¹ raised to that. The spread is that of the methods with dispersion. It isn't the whole error, since tunnelling, other paths, anharmonic motion and the other atoms' entropy are left out. None is given where a barrier is too low for the theory, or from a molecule that the method binds by under 3kT. They haven't been checked against measurements, and aren't rates of growth or etching.", "tables": [{"of": "From the gas over the saddle. It's for a free site and an ideal gas at 1 Torr, and holds while adsorbed molecules mostly desorb again. None is given where they would mostly fill the site.", "rates": [{"celsius": 250, "log10_per_second": {"r²SCAN+rVV10": null, "HSE06-D3(BJ)": 2.8, "rev-vdW-DF2": 4.4, "RPBE": -4.3}}, {"celsius": 600, "log10_per_second": {"r²SCAN+rVV10": 4.2, "HSE06-D3(BJ)": 2.6, "rev-vdW-DF2": 3.5, "RPBE": -1.6}, "spread_in_decades": 1.6}]}, {"of": "From the path's start over the saddle. The molecule can desorb instead, so this doesn't rank gases by how readily they react.", "rates": [{"celsius": 25, "log10_per_second": {"r²SCAN+rVV10": 6.1, "HSE06-D3(BJ)": 1.0, "rev-vdW-DF2": 6.2, "RPBE": null}, "spread_in_decades": 5.2}, {"celsius": 250, "log10_per_second": {"r²SCAN+rVV10": 9.0, "HSE06-D3(BJ)": 6.1, "rev-vdW-DF2": 9.0, "RPBE": null}, "spread_in_decades": 2.9}, {"celsius": 600, "log10_per_second": {"r²SCAN+rVV10": 10.5, "HSE06-D3(BJ)": 8.8, "rev-vdW-DF2": 10.5, "RPBE": null}, "spread_in_decades": 1.7}]}, {"of": "Backwards from the path's end over the saddle.", "rates": [{"celsius": 25, "log10_per_second": {"r²SCAN+rVV10": 2.8, "HSE06-D3(BJ)": -0.8, "rev-vdW-DF2": null, "RPBE": 10.1}}, {"celsius": 250, "log10_per_second": {"r²SCAN+rVV10": 6.5, "HSE06-D3(BJ)": 4.5, "rev-vdW-DF2": null, "RPBE": 10.7}}, {"celsius": 600, "log10_per_second": {"r²SCAN+rVV10": 8.5, "HSE06-D3(BJ)": 7.2, "rev-vdW-DF2": null, "RPBE": 11.0}}]}]}, "states": {"about": "All of these are r²SCAN+rVV10's, unless a key names another method. An atom's number is its place in the cell, and a bonded neighbour is any atom within about 1.3 times the sum of the covalent radii, which at a saddle can be a mere contact. Energies count from the surface before the step, with any arriving gas far away. An imaginary wavenumber is from DFT's curvature along a direction that the optimiser's model gave, so its size is roughly a lower limit. An atom's moment is that within its Voronoi cell. A slab's gap and edges are those of the whole thin slab at its k-points, surface states and underside included, so they aren't the material's own. Where a molecule has no bound empty level, its LUMO is a state of its box. The dipole is the whole cell's, and is positive where its positive end is on top. Bader's charges are from VASP's smooth valence density, in basins that critic2 found, and in tests lay up to 0.23 e from those of our DFT code (about 6% of Si's, and 10% of H's). ", "in_order": [{"state": "the surface before the step", "is": "a minimum", "bonded_neighbours_Å": {"Ga85": "N91 1.81, N79 1.90, N81 1.90", "N91": "Ga85 1.81, Ga76 1.89, Ga74 1.89"}, "bader_charges_e": {"Ga85": 1.5, "N91": -1.53}, "gap_eV": {"r²SCAN+rVV10": 1.91, "HSE06-D3(BJ)": 2.82}, "band_edges_from_the_vacuum_eV": {"r²SCAN+rVV10": {"highest_filled": -5.87, "lowest_empty": -3.95}, "HSE06-D3(BJ)": {"highest_filled": -6.3, "lowest_empty": -3.49}}, "dipole_e_Å": -0.01}, {"state": "the arriving gas", "is": "a molecule of CCl₄", "lengths_Å": {"Cl98–C97": 1.77}, "bonded_neighbours_Å": {"C97": "Cl101 1.77, Cl100 1.77, Cl98 1.77, Cl99 1.77", "Cl98": "C97 1.77"}, "bader_charges_e": {"C97": 0.5, "Cl98": -0.12}, "homo_lumo_gap_eV": {"r²SCAN+rVV10": 5.34, "HSE06-D3(BJ)": 6.58}}, {"state": "the path's start", "is": "a minimum", "energy_eV": -0.84, "lengths_Å": {"Cl98–C97": 1.84, "Ga85–Cl98": 2.64, "N91–C97": 3.77}, "bonded_neighbours_Å": {"Ga85": "N91 1.83, N79 1.91, N81 1.92, Cl98 2.64", "N91": "Ga85 1.83, Ga74 1.88, Ga76 1.88", "C97": "Cl100 1.76, Cl99 1.76, Cl101 1.76, Cl98 1.84", "Cl98": "C97 1.84, Ga85 2.64"}, "bader_charges_e": {"Ga85": 1.55, "N91": -1.54, "C97": 0.46, "Cl98": -0.16, "sum over the atoms from the gas": -0.04}, "gap_eV": {"r²SCAN+rVV10": 1.95, "HSE06-D3(BJ)": 2.85}, "dipole_e_Å": 0.18}, {"state": "the saddle", "is": "a saddle", "energy_eV": -0.45, "lengths_Å": {"Cl98–C97": 2.61, "Ga85–Cl98": 2.28, "N91–C97": 3.39}, "bonded_neighbours_Å": {"Ga85": "N91 1.86, N81 1.94, N79 1.94, Cl98 2.28", "N91": "Ga85 1.86, Ga74 1.87, Ga76 1.87", "C97": "Cl99 1.67, Cl100 1.67, Cl101 1.69", "Cl98": "Ga85 2.28"}, "bader_charges_e": {"Ga85": 1.61, "N91": -1.5, "C97": 0.4, "Cl98": -0.55, "sum over the atoms from the gas": -0.17}, "moments_muB": {"cell": 0.0, "C97": 0.24, "N91": -0.17}, "gap_eV": {"r²SCAN+rVV10": 0.34, "HSE06-D3(BJ)": 0.7}, "dipole_e_Å": 0.41}, {"state": "the path's end", "is": "a minimum", "energy_eV": -0.94, "lengths_Å": {"Cl98–C97": 4.98, "Ga85–Cl98": 2.17, "N91–C97": 4.61}, "bonded_neighbours_Å": {"Ga85": "N91 1.92, N79 1.94, N81 1.94, Cl98 2.17", "N91": "Ga74 1.91, Ga76 1.91, Ga85 1.92", "C97": "Cl101 1.67, Cl99 1.72, Cl100 1.73", "Cl98": "Ga85 2.17"}, "bader_charges_e": {"Ga85": 1.64, "N91": -1.18, "C97": 0.33, "Cl98": -0.63, "sum over the atoms from the gas": -0.57}, "moments_muB": {"cell": 0.0, "N91": -0.85, "C97": 0.67, "Cl101": 0.13}, "gap_eV": {"r²SCAN+rVV10": 0.93, "HSE06-D3(BJ)": 1.91}, "dipole_e_Å": 0.11, "other_bonds_since_the_reactants": "Ga86–Cl100 and Ga89–Cl99 formed"}]}, "structures": {"about": "Positions in Å of the reacting groups and the atoms that hold them, with the vacuum along +z. The minima and saddles are r²SCAN+rVV10's. The slab is periodic in its plane, so two bonded atoms may be printed a cell apart.", "the path's start": "Ga74 -4.92 9.08 14.34; Ga76 -2.14 10.59 14.34; N79 -3.39 6.25 14.24; N81 -0.60 7.77 14.24; Ga85 -2.37 7.69 14.97; Ga86 -4.86 12.28 14.89; Ga89 -7.65 10.76 14.88; N91 -3.24 9.29 15.15; C97 -2.32 7.62 18.41; Cl98 -1.67 6.42 17.17; Cl99 -4.06 7.77 18.16; Cl100 -1.51 9.16 18.16; Cl101 -1.97 6.97 20.01", "the saddle": "Ga74 -4.92 9.08 14.31; Ga76 -2.14 10.59 14.31; N79 -3.39 6.26 14.24; N81 -0.61 7.77 14.24; Ga85 -2.35 7.66 15.10; Ga86 -4.85 12.26 14.87; Ga89 -7.65 10.76 14.88; N91 -3.24 9.29 15.08; C97 -3.12 9.05 18.47; Cl98 -2.01 7.02 17.26; Cl99 -4.66 8.90 17.85; Cl100 -2.14 10.27 17.86; Cl101 -2.80 8.45 20.01", "the path's end": "Ga74 -5.00 9.07 14.27; Ga76 -2.08 10.65 14.27; N79 -3.38 6.26 14.25; N81 -0.61 7.76 14.25; Ga85 -2.30 7.56 15.18; Ga86 -4.85 12.26 14.90; Ga89 -7.65 10.75 14.94; N91 -3.21 9.24 14.89; C97 -6.11 11.53 17.63; Cl98 -2.16 7.30 17.34; Cl99 -7.04 10.08 17.58; Cl100 -4.40 11.30 17.49; Cl101 -6.68 12.83 18.51"}, "notes_on_the_results": {"doubts": ["A lower electronic state turned up at the path's end, and was relaxed there. The path itself was followed in a higher one.", "The single point of the saddle has a force of 0.28 eV/Å, where the run that made its structure had 0.02. That run had no spin, and the single point has moments."]}, "run_times": ["search for the step's paths with the learned potential PET-MAD and D3(BJ) (101 atoms): 1,422 s on 16 vCPUs (AMD EPYC).", "starts for a second search with the learned potential PET-MAD and D3(BJ) (101 atoms): 352 s on 8 vCPUs (AMD EPYC).", "searches for saddles and their ends with a learned potential, and not DFT (101 atoms): 153 s on one shared H100.", "single points on a second search's paths with the learned potential PET-MAD and D3(BJ) (101 atoms): 52 s on 4 vCPUs (AMD EPYC).", "r²SCAN+rVV10 relaxation in VASP, with the learned potential PET-MAD choosing the steps, 6 runs (96 to 101 atoms): 564 to 16,464 s each on 32 vCPUs (AMD EPYC).", "r²SCAN+rVV10 single point in VASP, after a rough start in RPBE, 9 runs (96 to 101 atoms): 273 to 3,136 s each on 32 vCPUs (AMD EPYC, Intel Xeon).", "r²SCAN+rVV10 relaxation of a molecule in VASP, with the learned potential PET-MAD choosing the steps (5 atoms): 135 s on 8 vCPUs (AMD EPYC).", "r²SCAN+rVV10 single point of a molecule in VASP, after a rough start in RPBE (5 atoms): 155 s on 8 vCPUs (AMD EPYC).", "r²SCAN+rVV10 search for saddles and their ends in VASP, with the learned potential PET-MAD choosing the steps, 2 runs (101 atoms): 10,603 to 86,735 s each on 32 vCPUs (AMD EPYC).", "rev-vdW-DF2 single point in VASP, after a rough start in RPBE, 5 runs (96 to 101 atoms): 275 to 1,976 s each on 16 vCPUs (AMD EPYC, Intel Xeon).", "RPBE single point in VASP, after a rough start in RPBE, 5 runs (96 to 101 atoms): 255 to 3,533 s each on 16 vCPUs (AMD EPYC, Intel Xeon).", "HSE06-D3(BJ) single point in VASP, after a rough start in RPBE, 5 runs (96 to 101 atoms): 550 to 18,798 s each on 32 vCPUs (AMD EPYC, Intel Xeon).", "rev-vdW-DF2 single point of a molecule in VASP, after a rough start in RPBE (5 atoms): 35 s on 8 vCPUs (AMD EPYC).", "RPBE single point of a molecule in VASP, after a rough start in RPBE (5 atoms): 22 s on 8 vCPUs (AMD EPYC).", "HSE06-D3(BJ) single point of a molecule in VASP, after a rough start in RPBE (5 atoms): 29 s on 8 vCPUs (AMD EPYC).", "r²SCAN+rVV10 force constants by finite differences in VASP, 4 runs (96 to 101 atoms): 5,651 to 12,340 s each on 32 vCPUs (AMD EPYC, Intel Xeon).", "r²SCAN+rVV10 force constants by finite differences in VASP (5 atoms): 765 s on 8 vCPUs (AMD EPYC)."]}